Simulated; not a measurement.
{"formula": "InGaAs2", "space_group": "I-42d", "property": "self-trapping of a carrier as a small polaron", "of": {"carrier": "electron"}, "method": {"name": "r²SCAN+rVV10 supercell at one k-point, searched from several distortions in PBEsol, with the carrier's self-interaction avoided by taking its energy from an orbital of the distorted, neutral cell and its forces from a run with a twentieth of it", "program": "VASP 6.6.1, with our DFT code for the permittivities", "known_error": "In 34 cases in oxides and halides, of which only three were free holes, it agreed with measurement on whether a carrier traps itself."}, "notes": ["A starting distortion around a single atom was calculated for In and Ga, and for no other element."], "caution": "The crystal's structure or ground state is in some doubt; see the notes after the results.", "values": {"trapping_energy_eV": 0.0}, "structure": {"cell": {"a": 5.875, "c": 11.654}, "sites": [["In", "4a", 0, 0, 0], ["Ga", "4b", 0, 0, 0.5], ["As", "8d", 0.2757, 0.25, 0.125]], "relaxed_in": "r²SCAN+rVV10", "starting_structure": "a calculated one from the Alexandria database"}, "ground_state": {"method": "r²SCAN+rVV10", "program": "our DFT code", "energy_above_hull_meV_per_atom": 8, "magnetic_order": "none"}, "notes_on_the_results": {"notes": ["The supercell has 48 atoms, and its images lie 11.0 Å apart. In that cell, at one mean-value k-point, away from Γ, VASP relaxed three starting distortions with PBEsol, in which none bound the electron, and then the likeliest of them with r²SCAN+rVV10. In r²SCAN+rVV10, at that k-point, the undistorted cell's lowest empty orbital is 52% on As, 26% on Ga and 22% on In, counting only what lies within spheres about the atoms, which would miss much of it if it is s-like.", "No self-trapped electron was found. From the likeliest starting structure it spread too far to count as localised in both functionals, even when the forces that it exerts on the atoms were artificially increased. So the trapping energy is given as 0. A large polaron, wider than the cell, isn't ruled out.", "The remaining notes are on the crystal's structure and ground state.", "Only estimates put some other structures of this formula higher, so one may still be lower. They rest partly on a stored DFT result in our DFT code's r²SCAN, shifted by a fit to the scale of our DFT code's r²SCAN+rVV10, and partly on a structure that a learned potential relaxed, and DFT didn't.", "At its size, the gap in r²SCAN+rVV10 is typically 20 to 40% too narrow, by our tests, and can be under half the real one."]}, "run_times": {"this_property": ["Our DFT code, r²SCAN single point, 2 runs (8 atoms): 7 s (75 k-points) and 13 s (200 k-points) on 4 vCPUs (AMD EPYC).", "Our DFT code, r²SCAN single point with band energies, 2 runs (8 atoms, 147 k-points): 11 s (bands at 3 k-points) and 21 s (bands at 70 k-points) on 4 vCPUs (AMD EPYC).", "Our DFT code, r²SCAN DFPT permittivity and Born charges with their ground state (8 atoms, 75 k-points): 9.6 min on 4 vCPUs (AMD EPYC).", "Our DFT code, r²SCAN DFPT Γ-point phonons with their ground state (8 atoms, 75 k-points): 8.4 min on 16 vCPUs (AMD EPYC)."]}}